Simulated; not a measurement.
{"formula": "Ho2Si2O7", "space_group": "Pnma", "property": "lattice thermal conductivity", "of": {"temperature_K": 600}, "method": {"name": "the phonons' Boltzmann equation with three-phonon, four-phonon and isotope scattering, and wave-like tunnelling between branches, on forces from r²SCAN", "program": "Our DFT code, phono3py 4.13 and FourPhonon 1.3, with our own scripts for the force constants", "known_error": "In our test of r²SCAN near 300 K on 44 crystals that are bonded in three dimensions, it lay typically 13% above single crystals' measured values and 50% above polycrystals', and one in ten was off by a factor of 2."}, "notes": ["The crystal is taken as perfectly ordered, and any mixing of its elements on one kind of site, as in a solid solution, would usually lower the conductivity, and greatly if their masses differ widely.", "The conductivity is a mean over directions, for the perfect lattice as it is at 0 K, whether or not that survives to this temperature.", "The force constants were fitted to the forces in 36 randomly displaced supercells, with Born charges found by perturbation theory in our DFT code with r²SCAN.", "The strongest bonds set the cubic forces' share, which says little of a loosely held atom.", "The carriers' medians are weighted by the heat that each mode carries, and that of the free path needn't be the product of the other two. These medians follow whichever modes still carry the heat, so more scattering can raise them.", "Branches are counted from the lowest at each wavevector.", "The phonons' mesh has 105 wavevectors, and a listed mode's share of the heat is that of all its equivalent wavevectors together. The modes nearest Γ also stand for the longer waves that the mesh misses, so their shares, and those of the lowest frequencies, depend on the mesh.", "Tunnelling between branches is in the conductivity, and is left out of the shares of the heat and of the medians.", "The 4f levels of Ho, which scatter phonons and hold heat in a real crystal, are left out.", "Wavevectors q are in the reciprocal axes of the conventional cell.", "Our tests of these vibrations against measurement had no crystal with a partly filled 4f shell in the core.", "The remaining notes are on the crystal's structure and ground state.", "Ho is calculated as trivalent, with its 4f electrons held in the core, so their moment and levels are left out. Its PAW file is pslibrary's, regenerated with an added f projector that was set by agreement with VASP.", "The gap in r²SCAN is usually too narrow, but the 4f levels that are left out, above all Pr's and Tb's, can really lie inside a wide gap, and make the real one narrower still."], "values": {"conductivity_W_per_m_K": 2.9, "conductivity_by_axis_W_per_m_K": {"a": 2.5, "b": 3.2, "c": 3.0}, "isotopically_pure_conductivity_W_per_m_K": 2.9, "conductivity_in_100_nm_grains_W_per_m_K": 2.2, "conductivity_by_axis_within_one_100_nm_grain_W_per_m_K": {"a": 1.9, "b": 2.5, "c": 2.3}, "frequency_below_which_heat_is_carried_in_100_nm_grains_cm-1": {"50%": 62, "90%": 178}, "percent_of_heat_by_the_lowest_three_branches_in_100_nm_grains": 59, "lattice_thermal_diffusivity_mm2_per_s": 1.0, "isochoric_heat_capacity_MJ_per_m3_K": 2.92, "heat_carriers": {"median_free_path_nm": 32, "median_speed_km_per_s": 2.9, "median_lifetime_ps": 8.9, "percent_of_heat_capacity_that_carries_half_the_heat": 0.44}, "frequency_below_which_heat_is_carried_cm-1": {"50%": 52, "90%": 139}, "percent_of_heat_by_frequency_cm-1": {"0 to 50": 43, "50 to 100": 41, "100 to 150": 7, "150 to 200": 2, "200 to 250": 1, "250 to 300": 1, "over 300": 4}, "percent_of_heat_by_branch": {"1": 30, "2": 22, "3": 16, "4": 3, "5": 7, "6": 2, "7 to 132": 21}, "modes_that_carry_the_most_heat": [{"branch": 3, "at": "q = (0, 0, 1/7)", "equivalent_wavevectors": 2, "frequency_cm-1": 52, "speed_km_per_s": 5.1, "lifetime_ps": 15, "percent_of_heat": 4.8}, {"branch": 3, "at": "q = (0, 1/5, 0)", "equivalent_wavevectors": 2, "frequency_cm-1": 50, "speed_km_per_s": 5.9, "lifetime_ps": 12, "percent_of_heat": 4.1}, {"branch": 2, "at": "q = (1/3, 0, 0)", "equivalent_wavevectors": 2, "frequency_cm-1": 28, "speed_km_per_s": 3.4, "lifetime_ps": 29, "percent_of_heat": 3.6}, {"branch": 1, "at": "q = (1/3, 1/5, 1/7)", "equivalent_wavevectors": 8, "frequency_cm-1": 42, "speed_km_per_s": 2.6, "lifetime_ps": 14, "percent_of_heat": 3.3}, {"branch": 1, "at": "q = (1/3, 0, 0)", "equivalent_wavevectors": 2, "frequency_cm-1": 28, "speed_km_per_s": 3.2, "lifetime_ps": 28, "percent_of_heat": 3.2}, {"branch": 2, "at": "q = (0, 1/5, 0)", "equivalent_wavevectors": 2, "frequency_cm-1": 36, "speed_km_per_s": 4.1, "lifetime_ps": 18, "percent_of_heat": 3.2}, {"branch": 1, "at": "q = (1/3, 0, 1/7)", "equivalent_wavevectors": 4, "frequency_cm-1": 38, "speed_km_per_s": 2.8, "lifetime_ps": 20, "percent_of_heat": 3.1}, {"branch": 1, "at": "q = (0, 1/5, 1/7)", "equivalent_wavevectors": 4, "frequency_cm-1": 33, "speed_km_per_s": 2.5, "lifetime_ps": 25, "percent_of_heat": 3.0}], "heat_capacity_weighted_anharmonic_linewidth_percent_of_frequency": 3.6, "cubic_forces_at_classical_thermal_displacements_percent_of_harmonic": 18, "four_phonon_percent_of_heat_carrying_phonons_scattering": 8, "tunnelling_percent_of_conductivity": 18}, "structure": {"cell": {"a": 13.592, "b": 8.091, "c": 5.014}, "sites": [["Ho", "8d", 0.1252, 0.0105, 0.1612], ["Si", "4c", 0.182, 0.25, 0.6216], ["Si", "4c", 0.4587, 0.25, 0.1248], ["O", "4c", 0.0799, 0.25, 0.4372], ["O", "4c", 0.1554, 0.25, 0.9339], ["O", "4c", 0.399, 0.25, 0.8464], ["O", "8d", 0.0481, 0.5799, 0.7918], ["O", "8d", 0.2335, 0.0846, 0.5092]], "relaxed_in": "r²SCAN", "starting_structure": "a calculated one from the Open Quantum Materials Database"}, "ground_state": {"method": "r²SCAN", "program": "our DFT code", "energy_above_hull_meV_per_atom": 8, "magnetic_order_without_4f_moments": "none"}, "notes_on_the_results": {"notes": ["The conductivity would be 7% higher without four-phonon scattering, and unchanged in the relaxation-time approximation.", "Our own correction for the longest sound waves, which phono3py's mesh samples poorly, gives 18% of the conductivity.", "The grains' walls are taken to scatter every phonon. The conductivity in grains includes 0.52 W/(m K) of tunnelling, which was calculated again with the walls' scattering added to the modes' widths. The values by axis within one grain include tunnelling.", "Tunnelling isn't calculated again for the mean values without four-phonon scattering and with one isotope of each element, but is held at 0.52 W/(m K).", "By the fitted force constants, the lowest optical mode at Γ is 68 cm⁻¹, moving the atoms mostly along c, with 73% of its kinetic energy on Ho, 17% on O and 10% on Si; and the lowest mode of the waves that double the cell, at q = (1/2, 0, 0), is 40 cm⁻¹, moving the atoms mostly along c, with 69% of its kinetic energy on Ho, 20% on O and 10% on Si. A mode can be low because its atoms are heavy, so these shares needn't show which atom is held most loosely.", "A separate calculation of its harmonic spectrum, by frozen waves, found no imaginary mode at its own wavevectors.", "The remaining notes are on the crystal's structure and ground state.", "The crystal lies 8 meV per atom above another structure of this formula, one built by analogy with a form of Er₂Si₂O₇, in space group C2/m."]}, "run_times": {"this_property": ["Drawing of randomly displaced supercells: 3 s on 4 vCPUs (AMD EPYC).", "Our DFT code, r²SCAN single point, 40 runs: from 10 s (132 atoms, 2 k-points) to 55 s (220 atoms, 4 k-points) on 16 vCPUs, summing to 16 min.", "Our DFT code, r²SCAN DFPT permittivity and Born charges with their ground state (44 atoms, 24 k-points): 4.0 min on 16 vCPUs (AMD EPYC).", "phono3py and FourPhonon, phonon Boltzmann transport with three-phonon scattering and randomly sampled four-phonon processes, after a fit of force constants to given forces (44 atoms, 105 three-phonon q-points): 8.8 min on 16 vCPUs (AMD EPYC).", "Together these used 7.7 vCPU-hours."]}}